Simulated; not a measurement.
{"formula": "MgTcF6", "space_group": "P-31c", "property": "altermagnetism and spin splitting", "method": {"name": "r²SCAN", "program": "dft", "known_error": "Its classing of a given order agreed with a second analysis for all 137 antiferromagnets in our tests, and r²SCAN overstated the largest splitting by 40% in the one metal that we set against photoemission (Yang et al., arXiv:2405.12575)."}, "notes": ["These values belong to the calculated collinear order, which may well not be the real one, and another order would have others.", "In the calculated order, spins are opposed in all of the Tc–Tc pairs at 4.65 Å and in none at 4.97 Å. The real crystal's pattern can be another.", "The remaining notes are on the crystal's structure and ground state.", "r²SCAN can choose the wrong magnetic order, or give one to a crystal that really has none."], "caution": "Some of these results are doubtful; see the notes after them.", "values": {"is_altermagnet": true, "largest_spin_moment_within_a_sphere_μB": 1.74, "wave_type": "g", "mean_splitting_in_the_top_1_eV_of_filled_states_eV": 0.006, "mean_splitting_in_the_bottom_1_eV_of_empty_states_eV": 0.0, "largest_splitting_in_those_filled_states_eV": 0.02, "is_clearly_below_other_sorts_of_order": false, "best_other_order_less_best_altermagnet_meV_per_magnetic_atom": 0.1}, "structure": {"cell": {"a": 4.969, "c": 9.29}, "sites": [["Mg", "2c", "1/3", "2/3", 0.25], ["Tc", "2b", 0, 0, 0], ["F", "12i", 0.0294, 0.3307, 0.1222]], "relaxed_in": "r²SCAN", "starting_structure": "a calculated one from the Alexandria database"}, "ground_state": {"method": "r²SCAN", "program": "dft", "energy_above_hull_meV_per_atom": 10, "magnetic_order": "antiferromagnetic"}, "notes_on_the_results": {"notes": ["It is an altermagnet, of g-wave type. No translation or inversion takes one spin's atoms to the other's, but a twofold rotation does. So the two spins' bands are split, with a sign that changes across four surfaces through Γ. Of the orders that were searched, the best that isn't an altermagnet lies within 0.5 meV per Tc of it, which is too close to rank. That compares the best order of each sort on the structure and k-points of the search's rougher runs, and so leaves out what each gains by relaxing. An order that alternates from cell to cell is no altermagnet. For each of the 3 distinct ways to double the cell, the one that is most like this order was also run, with no atom moved from this order's own relaxed structure. The lowest of those, which alternates across the (100) planes, lies within 0.5 meV per Tc of it, which is too close to rank. The energy that is given for the best other order counts the lowest of the doubled cells too.", "The splittings leave out spin–orbit coupling, and are between each band and the same band of the other spin at its k-point. A mean splitting is over a mesh of 1,009 k-points that is skewed to keep off the planes where symmetry allows no splitting. The largest splitting found in the top 1 eV of the filled states is 0.020 eV, between −0.08 and −0.06 eV from the valence top, at a point near k = (0.27, 0.11, 0.14). Bands are paired in order of energy, which understates a splitting where they cross. Here k is in the reciprocal axes of the conventional cell.", "The remaining notes are on the crystal's structure and ground state.", "The crystal lies 10 meV per atom above another structure of this formula, one built by analogy with a form of MgMnF₆, in space group R-3.", "Without a U, the gap in r²SCAN of a compound with moments on an open d shell can be several times too narrow."]}, "run_times": {"this_property": ["r²SCAN single point with band energies, 2 runs (16 atoms, 256 k-points, bands at 252 k-points, spin-polarised): 22 to 26 s each on 16 vCPUs (Intel Xeon).", "r²SCAN single point, 4 runs (spin-polarised): from 9 s (16 atoms, 144 k-points) to 40 s (32 atoms, 72 k-points) on 16 vCPUs (Intel Xeon), summing to 85 s.", "Together these used 35 vCPU-minutes."]}}